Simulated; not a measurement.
{"formula": "NaGaO2", "space_group": "Pna2_1", "property": "Seebeck coefficient against doping and temperature", "of": {"carriers": "holes"}, "method": {"name": "Boltzmann equation at a constant relaxation time, on r²SCAN's bands with spin–orbit coupling", "program": "The DFT code and BoltzTraP2 26.3.1", "known_error": "In our only tests with gaps over 1 eV in r²SCAN, on three oxides and TiCoSb, whose gaps reach 2.2 eV, it fell short of all 14 measured coefficients, typically by a third."}, "notes": ["BoltzTraP2 interpolated the bands from 112 k-points that symmetry leaves distinct, and misses further points near the edges by about 2 meV.", "Each mass is that of one parabolic band with as many holes and the same conductivity or Seebeck coefficient.", "The values without an axis are for grains of all orientations side by side.", "While one sign of carrier conducts, the coefficient depends on how the relaxation time changes with energy, and not on its length. The second set of values has scattering in proportion to the density of states, which in doped crystals missed measurements by more, nearly always falling short, and sometimes had the wrong sign.", "Doping only moves the Fermi level in the static crystal's bands, which is crude at 10²¹ per cm³. Phonon drag and polarons are left out, and whether the crystal can be so doped or so heated isn't calculated.", "The remaining notes are on the crystal's structure and ground state.", "The gap in r²SCAN is typically 20 to 30% too narrow, by our tests."], "caution": "Some of these results are doubtful; see the notes after them.", "values": {"net_doping_per_cm3": [1e+18, 1e+19, 1e+20, 1e+21], "seebeck_coefficient_microvolt_per_K": {"300 K": [694, 496, 306, 156], "600 K": [828, 630, 433, 242], "900 K": [886, 688, 490, 294]}, "seebeck_coefficient_with_scattering_by_density_of_states_microvolt_per_K": {"300 K": [581, 383, 191, 30], "600 K": [725, 527, 330, 139], "900 K": [801, 603, 405, 210]}, "seebeck_coefficient_by_axis_microvolt_per_K": {"a": {"300 K": [759, 561, 367, 190], "600 K": [861, 663, 465, 270], "900 K": [912, 714, 515, 318]}, "b": {"300 K": [716, 518, 327, 172], "600 K": [849, 650, 453, 261], "900 K": [906, 708, 510, 314]}, "c": {"300 K": [672, 475, 285, 138], "600 K": [807, 608, 411, 220], "900 K": [862, 664, 466, 269]}}, "conductivity_over_relaxation_time_1e18_per_ohm_m_s": {"300 K": [0.0078, 0.078, 0.74, 5.4], "600 K": [0.003, 0.03, 0.3, 2.7], "900 K": [0.0018, 0.018, 0.18, 1.7]}, "conductivity_over_relaxation_time_by_axis_1e18_per_ohm_m_s": {"a": {"300 K": [0.0033, 0.033, 0.33, 3.2], "600 K": [0.0019, 0.019, 0.19, 1.8], "900 K": [0.0013, 0.013, 0.13, 1.3]}, "b": {"300 K": [0.005, 0.05, 0.48, 3.8], "600 K": [0.0023, 0.023, 0.22, 2.1], "900 K": [0.0015, 0.015, 0.15, 1.4]}, "c": {"300 K": [0.015, 0.15, 1.4, 9.1], "600 K": [0.0049, 0.049, 0.48, 4.2], "900 K": [0.0027, 0.027, 0.26, 2.5]}}, "fermi_level_below_the_valence_band_top_eV": {"300 K": [-0.14, -0.08, -0.02, 0.05], "600 K": [-0.38, -0.26, -0.14, -0.02], "900 K": [-0.65, -0.47, -0.29, -0.11]}, "conductivity_mass_in_electron_masses": {"300 K": [3.6, 3.6, 3.8, 5.3], "600 K": [9.3, 9.3, 9.5, 11], "900 K": [15, 15, 16, 16]}, "seebeck_mass_in_electron_masses": {"300 K": [4.7, 4.7, 5.0, 6.5], "600 K": [6.7, 6.7, 6.7, 6.8], "900 K": [7.0, 7.0, 7.0, 7.0]}, "highest_power_factor_over_relaxation_time_1e10_W_per_m_K2_s": {"300 K": 13, "600 K": 16, "900 K": 15}, "doping_at_that_power_factor_per_cm3": {"300 K": 1e+21, "600 K": 1e+21, "900 K": 1e+21}, "seebeck_coefficient_at_that_power_factor_microvolt_per_K": {"300 K": 156, "600 K": 242, "900 K": 294}, "gap_of_these_bands_eV": 3.56}, "structure": {"cell": {"a": 5.516, "b": 7.189, "c": 5.284}, "sites": [["Na", "4a", 0.0673, 0.1225, 0], ["Ga", "4a", 0.0639, 0.6262, 0.0159], ["O", "4a", 0.0398, 0.5888, 0.3617], ["O", "4a", 0.1124, 0.1632, 0.4353]], "relaxed_in": "r²SCAN", "starting_structure": "a measured one from the Crystallography Open Database"}, "ground_state": {"method": "r²SCAN", "program": "dft", "energy_above_hull_meV_per_atom": 0, "magnetic_order": "none"}, "notes_on_the_results": {"notes": ["The bands have a gap of 3.56 eV, against a gap of 3.56 eV without spin–orbit coupling.", "Within 0.3 eV of their top, the valence bands have maxima at Γ (one valley), at Γ (one valley, 0.05 eV lower), at the zone-boundary point k = (0, 0.5, 0.5) (one valley, 0.09 eV lower), at the zone-boundary point k = (0.5, 0.5, 0) (one valley, 0.10 eV lower) and further off at other points. Here k is in the reciprocal axes of the conventional cell. Valleys with a barrier of under 15 meV between them count as one.", "The highest power factor is sought among the dopings of 10¹⁷ to 10²¹ per cm³ that give the coefficient the carriers' own sign, and leave the Fermi level within 0.5 eV of the gap. At 300, 600 and 900 K it is still rising at one of those limits."]}, "run_times": {"this_property": ["r²SCAN+SOC single point with band energies, 3 runs (16 atoms, 48 k-points): from 20 s (bands at 29 k-points) to 33 s (bands at 62 k-points) on 16 vCPUs (Intel Xeon), summing to 78 s.", "BoltzTraP2, band interpolation and Boltzmann transport (16 atoms, 26 bands, 112 irreducible k-points): 6 s on 4 vCPUs (AMD EPYC).", "BoltzTraP2, band interpolation and search for valleys (16 atoms, 26 bands, 112 irreducible k-points): 3 s on 4 vCPUs (AMD EPYC).", "Together these used 21 vCPU-minutes."]}}